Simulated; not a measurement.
{"formula": "NaSn2(PO4)3", "space_group": "R-3c", "property": "point defect", "of": {"defect": "Na on Sn's site"}, "method": {"name": "r²SCAN supercell at one k-point, searched from several starting structures in PBEsol, corrected for its size, and set against HSE06's band edges", "program": "VASP 6.6.1, with our DFT code for the band edges and the permittivity, and pydefect 0.10.1 for the correction", "known_error": "This sort of defect wasn't checked systematically, but donors' levels deeper than 0.1 eV were 0.4 eV from measured ones on average, and anion vacancies' 0.6 eV, and localised holes were up to 0.8 eV too deep; formation energies were 0.5 eV off for Schottky and Frenkel pairs, nearly all in halides, and a like calculation of neutral oxygen vacancies was 0.8 eV off."}, "notes": ["Charges from +1 to −3 were calculated, in a supercell of 108 atoms whose images lie 8.9 Å apart. There, at one mean-value k-point, away from Γ, VASP relaxed 20 defect structures with PBEsol, and then, with r²SCAN, the best at each charge that the defect held. A relaxation stops, often at its first step in the second functional, once it is predicted to gain under 4 meV more in the first or 8 meV in the second, and that gain is counted. One that runs out of steps may have up to 50 meV left. The size correction (after Kumagai and Oba) uses a static permittivity of 6.2 to 6.7 by axis.", "The remaining notes are on the crystal's structure and ground state.", "The gap in r²SCAN is typically 20 to 30% too narrow, by our tests."], "caution": "Some of these results are doubtful; see the notes after them.", "structure": {"cell": {"a": 8.673, "c": 22.231}, "sites": [["Na", "6b", 0, 0, 0], ["Sn", "12c", 0, 0, 0.1452], ["P", "18e", 0.2926, 0, 0.25], ["O", "36f", 0.0182, 0.2053, 0.1929], ["O", "36f", 0.0222, 0.1887, 0.9146]], "relaxed_in": "r²SCAN", "starting_structure": "a calculated one from the Materials Project"}, "values": {"host_band_gap_eV": 5.36, "stable_charges": null, "transition_levels": [{"charges": "0/-2", "above_valence_band_eV": null, "below_conduction_band_eV": null}, {"charges": "-2/-3", "above_valence_band_eV": 3.33, "below_conduction_band_eV": 2.03, "kind": "hole localised at the defect"}], "formation_energy_with_fermi_level_at_valence_band_top_eV": {"0": null, "-2": 9.05, "-3": 12.39}, "formation_energy_with_fermi_level_in_mid_gap_eV": 3.69, "growth_for_these_energies": {"favours_the_defect": "most", "chemical_potentials_from_elements_at_0_K_eV": {"Na": -3.18, "Sn": -3.89}, "in_equilibrium_with": ["O₂ gas at 1000 K and 1 bar", "solid NaPO₃ from the Materials Project"]}, "opposite_growth": {"chemical_potentials_from_elements_at_0_K_eV": {"Na": -2.71, "Sn": -0.3}, "in_equilibrium_with": ["solid SnPO₄ (structure by analogy)"], "adds_to_formation_energy_eV": 3.11}, "unpaired_electrons": {"0": 3, "-2": 1, "-3": 0}, "capture_of_a_carrier": {"charge_before": -2, "captures": "electron", "zero_phonon_line_eV": 2.03, "relaxation_energy_eV": 1.51, "mean_phonon_energy_meV": 91, "huang_rhys_factor": 16.6, "classical_barrier_to_nonradiative_capture_eV": 0.04, "emission_peak_if_radiative_eV": null, "emission_width_at_300_K_eV": null}}, "ground_state": {"method": "r²SCAN", "program": "our DFT code", "energy_above_hull_meV_per_atom": 0, "magnetic_order": "none"}, "notes_on_the_results": {"notes": ["Aligned by the mean electrostatic potential, HSE06's valence-band top lies 0.88 eV below r²SCAN's, and its conduction-band bottom 0.28 eV above r²SCAN's, whose gap is 4.20 eV with the supercell's settings. These values leave out spin–orbit coupling, which hardly changes the ground state's gap. Unless it is said below, a deep level stays put while those edges move, so its depth changes by that edge's shift.", "The level (0/−2) isn't settled, since if the localised hole comes out too deep, it comes out too near the valence band. At the level (−2/−3) the hole is localised on a single O (one with 2 Na and 1 P neighbours). Its energy is taken from the orbital that it empties, in the distorted cell with that orbital filled, since r²SCAN would spread it out, and moves with the valence-band top from r²SCAN to HSE06.", "At a charge of −3, it has 6 O at 2.18 to 2.43 Å, where Sn had 6 O at 2.01 to 2.04 Å, and 2 O atoms have moved 0.7 to 0.9 Å off their sites. At a charge of 0, with three unpaired electrons and 63% of the atoms' spin on six O, it has 6 O at 2.15 to 2.32 Å, where Sn had 6 O at 2.01 to 2.04 Å, and lies 0.3 Å off the site, and one O atom has moved 0.9 Å off its site. At a charge of −2 the defect has the localised hole. 79% of its orbital is on one O, with 12% on another O nearby. The first O's bond to P, of 1.48 Å, lengthens by 0.09 Å, and its 2 bonds to Na, of 2.29 to 2.37 Å, lengthen by between 0.05 and 0.23 Å. The O moves 0.27 Å relative to those neighbours.", "At a charge of −2 the defect can capture an electron from the conduction-band bottom, which frees 2.03 eV. The atoms then move, by 3.5 amu^½ Å in mass-weighted distance, and give 1.51 eV to phonons, so the emission peaks at 0.51 eV. Of that relaxation, 0.37 eV is the correction for the cell's size, mostly for the ions' polarisation beyond it. The motion and its forces are only those within the cell. By the forces that set off that motion, the phonons' mean energy is 91 meV, and so the Huang–Rhys factor is 17. That makes the band 0.87 eV wide at half its height in the cold, and 0.90 eV at 300 K. The two states' parabolas cross 0.04 eV up, which is the classical barrier to capture without light. Any error in HSE06's gap passes into these energies. Stiff modes rule the phonons' mean energy, so the Huang–Rhys factor is a lower bound. By these energies so much of what the capture frees goes to phonons that it would hardly give light, so its peak and width are only for information. The electron is taken from its band's edge, though by this method it first traps itself in this crystal, by 0.57 eV, which would lower the zero-phonon line by as much. In our tests in GaN, this method's emission peaks were 0.15 to 0.9 eV too low.", "At a charge of +1, r²SCAN's own state would be stable. It is left out, since this method can't put a further hole's energy on the same footing as the trapped first one's, so the defect may well turn positive.", "This method gives each carrier all of its band edge's move from r²SCAN to HSE06, or none of it, though a carrier may really take a part. Carriers that several atoms near the defect share are given none, which may leave the calculated state too low at a charge of 0 and −1. So the energy at a charge of 0 or −1 turns on that, and isn't settled. That leaves the list of stable charges and the level (0/−2) unsettled.", "These further numbers aren't settled. A state at a charge of +1 isn't counted, since this method can't put a further, loosely held hole on the same footing as the trapped first one. If it is counted, then by r²SCAN's own states, at +1, 0, −1, −2 and −3, without the trapped one, (+1/0) lies 0.82 eV above the valence-band top.", "By this method a hole also traps itself in the perfect crystal, by 0.67 eV, so no more than the rest of its depth binds it to the defect.", "These numbers aren't settled, and are only for information. The charges that came out stable are 0, −2 and −3. With the Fermi level at the valence-band top, the formation energy came out at 6.66 eV at a charge of 0 and 7.98 eV at −1. Counted from the valence-band top, the runs put the level (0/−2) at 1.20 eV.", "O₂ is taken as no richer than at 1000 K and 1 bar, and all else is at 0 K. With the Fermi level less than 1.23 eV below the conduction-band bottom its energy is below zero, so it would form until it had pushed the Fermi level back.", "The size correction reaches 2.7 eV, so the energy at a charge of −3 is less sure. Each charge's spin was chosen at a k-point that splits degenerate levels, and in PBEsol unless another came close there, so a higher one may be the true one. Only the nearest neighbours are listed, so longer bonds may be left out. HSE06 often makes so wide a gap too narrow, by a few tenths of an eV or, in the widest, by over 2 eV, so levels may lie further from one edge or both than is given, and one just inside the true gap may be missed. The edges' error also passes into the formation energies of charged states, and of those with a shallow or localised carrier.", "Another form of this crystal is 1 meV per atom lower, so this one may be unstable to a distortion that this supercell can't hold."]}, "run_times": {"this_property": ["Our DFT code, r²SCAN single point (36 atoms, 25 k-points): 17 s on 4 vCPUs (Intel Xeon).", "Our DFT code, HSE06 single point (36 atoms, 16 k-points): 93 s on 16 vCPUs (Intel Xeon).", "Our DFT code, r²SCAN single point with band energies (36 atoms, 50 k-points, bands at 4 k-points): 30 s on 16 vCPUs (Intel Xeon).", "Our DFT code, r²SCAN DFPT Γ-point phonons, permittivity and Born charges with their ground state (36 atoms, 25 k-points, further k-points of its own for the field's response): 47 s on 16 vCPUs (AMD EPYC).", "pydefect, finite-size charge corrections, 30 runs: 2 to 4 s each on 4 vCPUs (AMD EPYC), summing to 87 s.", "Its runs, timed or not, include those on the perfect crystal, and any on an element, but not those behind its hull of competing phases."]}}